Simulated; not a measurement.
{"formula": "Cr2OSe", "space_group": "P2_1/m", "property": "effective masses", "method": {"name": "r²SCAN without spin–orbit coupling or phonons, as the bare bands' conductivity masses, averaged over each edge's carriers at 300 K", "program": "The DFT code and BoltzTraP2 26.3.1", "known_error": "We have no test on magnets, whose masses depend strongly on the functional."}, "notes": ["A carrier's mass is the harmonic mean over directions.", "The distance to the next band is the least at one k-point, among the states within 0.1 eV of the edge.", "The moments are held in their order, which a real crystal may have lost at 300 K. Another order, even of nearly the same energy, can halve or double a heavy mass.", "The remaining notes are on the crystal's structure and ground state.", "r²SCAN can choose the wrong magnetic order, or give one to a crystal that really has none.", "r²SCAN puts the magnetic metals Cr, Fe and Co too low in energy beside many of their compounds, so this crystal's energy above the hull may be too high."], "caution": "Some of these results are doubtful; see the notes after them.", "values": {"electron_mass_mₑ": 1.3, "electron_masses_by_direction_mₑ": {"at 21° from a": 0.69, "at 4° from [101]": 1.8, "along b": 3.3}, "electron_density_of_states_mass_mₑ": 4.0, "effective_density_of_conduction_states_at_300_K_per_cm3": 2e+20, "distance_to_the_next_conduction_band_of_its_spin_eV": 0.22, "hole_mass_mₑ": 1.6, "hole_masses_by_direction_mₑ": {"at 15° from the normal to the bc plane": 1.3, "along b": 1.6, "at 15° from c": 2.2}, "hole_density_of_states_mass_mₑ": 3.3, "effective_density_of_valence_states_at_300_K_per_cm3": 1.5e+20, "distance_to_the_next_valence_band_of_its_spin_eV": 0.01}, "structure": {"cell": {"a": 3.355, "b": 6.203, "c": 6.087, "beta": 104.39}, "sites": [["Cr", "2a", 0, 0, 0], ["Cr", "2e", 0.3191, 0.25, 0.5908], ["O", "2e", 0.9178, 0.25, 0.7922], ["Se", "2e", 0.6737, 0.25, 0.2616]], "relaxed_in": "r²SCAN", "starting_structure": "a calculated one from the Open Quantum Materials Database"}, "ground_state": {"method": "r²SCAN", "program": "dft", "energy_above_hull_meV_per_atom": 166, "magnetic_order": "antiferromagnetic"}, "notes_on_the_results": {"notes": ["The gap of these bands, 0.51 eV, is well under HSE06's, 1.81, but HSE06 can overstate the gaps of such compounds, so either may be the nearer.", "The real crystal may be a metal, without these band edges.", "The magnetic cell is twice as large as the crystal's primitive cell. That folds the bands, so the next band can be the same one, brought from another wavevector.", "The remaining notes are on the crystal's structure and ground state.", "The crystal's relaxation began in space group Cmcm with 8 atoms in the primitive cell, and didn't keep that symmetry.", "Without a U, the gap in r²SCAN of a compound with moments on an open d shell can be several times too narrow."]}, "run_times": {"this_property": ["r²SCAN single point with band energies, 6 runs (16 atoms, 150 k-points, spin-polarised): from 17 s (bands at 2 k-points) to 43 s (bands at 320 k-points) on 16 vCPUs (AMD EPYC), summing to 3.2 min.", "BoltzTraP2, band interpolation and Boltzmann transport (16 atoms, 10 bands, 584 irreducible k-points): 10 s on 4 vCPUs (AMD EPYC).", "Together these used 52 vCPU-minutes."]}}